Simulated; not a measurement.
{"formula": "LaGaO3", "space_group": "Pnma", "property": "the electronic and static permittivities, Born charges and optical vibrations at Γ", "method": {"name": "the dielectric response, starting from the crystal as relaxed in r²SCAN", "program": "our DFT code", "run_in": "r²SCAN", "as_run": ["Our DFT code calculated the response to a field and the vibrations at Γ by perturbation theory in r²SCAN, for the relaxed crystal."], "by_quantity": ["birefringence: r²SCAN, of the electrons alone, at long wavelengths; in size", "refractive index: r²SCAN, of the electrons alone, at long wavelengths"], "in_general": "Perturbation theory gives the electronic permittivity and, except in most magnets, the Born charges. Where it can't take the ground state's functional, another stands in. Harmonic vibrations give the ions' part. Against measurements, r²SCAN's electronic permittivity was typically 5% off (HSE06's 2%), at worst 31% high or 66% low, and the top frequency 3%. Across 120 crystals, r²SCAN's static permittivity was typically 4% off below 20, and 21% above. Our DFT code gives the electrons' response and force constants. A repeat uses VASP. Our own scripts take slopes where runs give only forces or Berry phases, impose symmetry and sum rules, find the modes, and apply Gonze and Lee's formulas."}, "notes": ["Our DFT code calculated the response to a field and the vibrations at Γ by perturbation theory in r²SCAN, for the relaxed crystal."], "structure": {"cell": {"a": 5.501, "b": 7.782, "c": 5.522}, "sites": [["La", "4c", 0.0203, 0.25, 0.4947], ["Ga", "4a", 0, 0, 0], ["O", "4c", -0.0086, 0.25, 0.9307], ["O", "8d", 0.2261, 0.5371, 0.7267]], "relaxed_in": "r²SCAN", "starting_structure": "a measured one from the Crystallography Open Database"}, "values": {"electronic_permittivity": 4.63, "static_permittivity": 27.1, "refractive_index": 2.153, "birefringence": 0.035, "lowest_optical_vibration_at_Γ_in_cm⁻¹": 65, "highest_vibration_at_Γ_without_the_longitudinal_shift_in_cm⁻¹": 708, "highest_vibration_at_Γ_with_the_longitudinal_shift_in_cm⁻¹": 708}, "notes_on_the_results": {"notes": ["Electronic permittivity ε∞, with the ions held: 4.60 along a, 4.58 along b and 4.73 along c, with a mean of 4.63. Well below the gap and above the vibrations, the mean gives a refractive index of 2.153, and the birefringence is 0.035.", "Born charges in e, as means over directions: La +4.29, Ga +3.34, O1 −2.55 (principal values −2.73, −2.68 and −2.23), O2 −2.54.", "Static permittivity, with the ions free and the cell held: 30.7 along a, 25.4 along b and 25.0 along c, with a mean of 27.1. Of the 22.4 that the ions add to the mean, 4.28 comes from the vibration at 149 cm⁻¹ (kinetic energy 46% La, 28% O and 26% Ga), 2.93 from that at 159 cm⁻¹ (44% La, 34% Ga and 22% O) and 2.61 from that at 168 cm⁻¹ (44% La, 35% Ga and 21% O). The lowest vibration that adds 0.1 or more is at 122 cm⁻¹ (76% La and 19% Ga), and adds 0.83. The polar vibrations' mean frequency, weighted by what each adds and taken over inverse squares, is 192 cm⁻¹.", "Optical vibrations at Γ, without the longitudinal shift, run from 65 to 708 cm⁻¹, and number 57. The lowest one's kinetic energy is 75% La and 25% O, and the highest one's 100% O. With the field that a long polar wave brings, the polar vibrations reach 656 cm⁻¹ at most, so the highest frequency is still the 708 of one that isn't polar."]}, "run_times": {"this_calculation": ["Our DFT code, r²SCAN DFPT Γ-point phonons, permittivity and Born charges with their ground state (20 atoms, 36 k-points, 144-point k-mesh for the field's response in a reduced basis): 3.9 min on 16 vCPUs (AMD EPYC)."]}}